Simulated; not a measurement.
{"formula": "Sr2Cu(HSeO3)2(SeO3)2", "space_group": "P-1", "property": "phonon spectrum", "method": {"name": "harmonic phonons by finite displacements in r²SCAN", "program": "The DFT code for the forces and phonopy 4.13 for the interpolation, with our own scripts for the force constants and sums", "known_error": "In our tests of r²SCAN on magnetic insulators, mostly with a U, the highest optical frequency at Γ, without any longitudinal shift, was typically 1% from the measured one and at worst 35% (17 crystals), and the entropy, which lacks the spins' part, up to 22% too low (4)."}, "notes": ["The force constants are from frozen waves at 8 distinct wavevectors, on a superlattice that is at least 10 Å across.", "The LO–TO splitting is from Born charges and ε∞ found by perturbation theory with PBEsol+U, on the crystal as relaxed in PBEsol+U, with a U of 7 eV on Cu, so the longitudinal modes and the highest frequency are less sure than the rest.", "The optical frequencies at Γ are without the shift of the longitudinal modes.", "The sums over the modes are given whether or not the crystal survives to each temperature, and leave out anharmonicity, thermal expansion and the spins' part.", "An instability between the calculated wavevectors could be missed, as could a weak one to a uniform strain.", "The Debye temperature is that of a Debye spectrum with the same mean frequency, and can lie far from the usual one, which rests on the sound waves.", "The dispersion's lines are in the reciprocal axes of the conventional cell, and run from Γ up to the wave that doubles the primitive cell. A point with * is interpolated, which is least sure for the lowest branches, and can make a real mode imaginary. At ζ = 0 the longitudinal modes have their shift for that direction.", "Wavevectors q are in the reciprocal axes of the conventional cell.", "The remaining notes are on the crystal's structure and ground state.", "r²SCAN can choose the wrong magnetic order, or give one to a crystal that really has none."], "caution": "The crystal's structure or ground state is in some doubt; see the notes after the results.", "structure": {"cell": {"a": 5.269, "b": 6.997, "c": 9.157, "alpha": 66.76, "beta": 75.6, "gamma": 80.44}, "sites": [["Sr", "2i", 0.1692, 0.1913, 0.5586], ["Cu", "1a", 0, 0, 0], ["H", "2i", 0.3691, 0.5966, 0.2423], ["Se", "2i", 0.1959, 0.5458, 0.778], ["Se", "2i", 0.3997, 0.0352, 0.185], ["O", "2i", 0.1277, 0.5301, 0.6147], ["O", "2i", 0.1323, 0.7952, 0.7549], ["O", "2i", 0.2034, 0.8689, 0.1708], ["O", "2i", 0.3058, 0.1117, 0.8374], ["O", "2i", 0.3361, 0.9625, 0.3877], ["O", "2i", 0.4459, 0.4514, 0.2787]], "relaxed_in": "r²SCAN", "starting_structure": "a calculated one from the Materials Project"}, "values": {"has_imaginary_modes": false, "highest_frequency_cm-1": 3421, "optical_frequencies_at_gamma_cm-1": [76, 78, 85, 89, 90, 93, 104, 109, 109, 120, 130, 132, 144, 146, 154, 162, 163, 165, 171, 177, 183, 187, 192, 196, 217, 266, 274, 298, 301, 312, 325, 332, 366, 368, 380, 388, 414, 426, 426, 477, 524, 543, 557, 563, 627, 634, 693, 696, 734, 760, 801, 818, 820, 839, 865, 869, 1161, 1163, 3386, 3391], "highest_longitudinal_frequency_at_gamma_cm-1": 3421, "frequencies_at_zone_boundary_cm-1": {"q = (0, 0, 1/2)": [25, 41, 53, 59, 61, 76, 83, 94, 98, 105, 118, 122, 127, 134, 136, 141, 143, 148, 148, 159, 164, 174, 179, 184, 185, 192, 216, 217, 269, 271, 296, 308, 321, 324, 335, 367, 369, 385, 389, 414, 422, 435, 478, 528, 540, 561, 562, 627, 633, 693, 700, 756, 762, 805, 817, 840, 844, 868, 870, 1162, 1163, 3387, 3391], "q = (0, 1/2, 0)": [39, 48, 61, 66, 67, 81, 86, 88, 99, 103, 112, 121, 122, 126, 134, 136, 140, 147, 158, 164, 164, 170, 181, 186, 188, 199, 207, 207, 264, 269, 295, 304, 318, 318, 331, 370, 372, 384, 393, 415, 426, 439, 478, 530, 548, 558, 570, 628, 636, 696, 697, 734, 766, 808, 817, 832, 844, 871, 883, 1162, 1163, 3394, 3406], "q = (0, 1/2, 1/2)": [52, 56, 59, 70, 71, 81, 83, 85, 99, 106, 116, 120, 122, 124, 131, 137, 140, 146, 154, 162, 165, 172, 172, 185, 188, 199, 205, 209, 266, 268, 298, 299, 320, 325, 328, 369, 372, 388, 391, 414, 424, 436, 477, 533, 548, 557, 565, 628, 635, 697, 697, 756, 758, 818, 819, 829, 841, 869, 890, 1162, 1163, 3396, 3398], "q = (1/2, 0, 0)": [56, 58, 59, 81, 84, 93, 99, 100, 102, 110, 115, 118, 125, 129, 131, 135, 138, 145, 147, 154, 158, 182, 189, 192, 203, 205, 235, 239, 246, 251, 283, 319, 323, 332, 336, 357, 363, 370, 389, 421, 425, 466, 480, 501, 538, 575, 586, 661, 666, 708, 720, 724, 753, 804, 814, 823, 826, 865, 871, 1168, 1171, 3388, 3390], "q = (1/2, 0, 1/2)": [57, 61, 64, 72, 86, 87, 94, 97, 104, 106, 112, 120, 128, 130, 135, 138, 139, 144, 152, 155, 163, 174, 186, 187, 206, 213, 234, 235, 244, 251, 285, 319, 321, 331, 340, 358, 361, 370, 386, 423, 424, 468, 478, 501, 539, 575, 583, 659, 669, 707, 722, 724, 747, 806, 817, 824, 825, 864, 871, 1169, 1169, 3388, 3390], "q = (1/2, 1/2, 1/2)": [61, 63, 67, 82, 86, 90, 92, 98, 103, 111, 114, 120, 125, 126, 134, 138, 139, 146, 148, 158, 173, 178, 186, 193, 193, 207, 232, 236, 246, 255, 284, 316, 322, 335, 339, 355, 364, 364, 385, 419, 423, 467, 483, 496, 533, 581, 581, 660, 672, 702, 721, 725, 735, 808, 817, 822, 841, 866, 867, 1168, 1170, 3388, 3388], "q = (1/2, 1/2, 0)": [64, 66, 74, 83, 86, 87, 91, 95, 103, 112, 113, 120, 121, 130, 132, 138, 140, 143, 152, 157, 163, 183, 183, 184, 203, 205, 235, 239, 248, 255, 280, 319, 323, 334, 336, 359, 362, 362, 384, 418, 423, 472, 479, 497, 534, 578, 585, 663, 671, 702, 719, 724, 735, 809, 817, 820, 841, 866, 868, 1167, 1170, 3388, 3389]}, "dispersion_cm-1": {"(ζ, 0, 0)": {"ζ = 0": [0, 0, 0, 76, 78, 87, 89, 91, 93, 104, 109, 120, 126, 130, 135, 144, 146, 154, 162, 163, 167, 171, 177, 184, 187, 192, 196, 217, 266, 274, 298, 304, 314, 332, 349, 366, 374, 387, 388, 414, 426, 427, 478, 524, 549, 557, 568, 627, 664, 696, 715, 747, 760, 802, 818, 821, 839, 869, 870, 1163, 1167, 3391, 3394], "ζ = 1/4*": [29, 38, 69, 70, 83, 90, 93, 98, 103, 109, 111, 113, 124, 127, 135, 142, 146, 147, 149, 158, 164, 176, 182, 191, 197, 200, 205, 222, 261, 267, 290, 311, 323, 331, 336, 365, 369, 378, 389, 423, 426, 440, 472, 531, 535, 566, 577, 643, 665, 698, 718, 740, 755, 803, 817, 819, 834, 865, 872, 1165, 1169, 3389, 3392], "ζ = 1/2": [56, 58, 59, 81, 84, 93, 99, 100, 102, 110, 115, 118, 125, 129, 131, 135, 138, 145, 147, 154, 158, 182, 189, 192, 203, 205, 235, 239, 246, 251, 283, 319, 323, 332, 336, 357, 363, 370, 389, 421, 425, 466, 480, 501, 538, 575, 586, 661, 666, 708, 720, 724, 753, 804, 814, 823, 826, 865, 871, 1168, 1171, 3388, 3390]}, "(0, ζ, 0)": {"ζ = 0": [0, 0, 0, 76, 78, 85, 89, 90, 93, 108, 109, 113, 120, 130, 134, 144, 146, 154, 163, 164, 166, 171, 179, 186, 187, 195, 196, 221, 267, 274, 298, 302, 313, 328, 332, 366, 370, 381, 388, 414, 426, 438, 478, 524, 554, 557, 570, 627, 635, 695, 696, 738, 760, 810, 818, 821, 839, 869, 890, 1162, 1163, 3391, 3417], "ζ = 1/4*": [23, 28, 49, 74, 77, 79, 81, 91, 94, 105, 109, 119, 123, 127, 134, 139, 145, 154, 157, 164, 166, 171, 182, 183, 187, 196, 202, 216, 265, 271, 296, 303, 315, 324, 332, 369, 370, 382, 391, 414, 426, 438, 478, 527, 550, 558, 570, 628, 636, 695, 696, 736, 763, 808, 818, 828, 843, 868, 887, 1162, 1163, 3392, 3411], "ζ = 1/2": [39, 48, 61, 66, 67, 81, 86, 88, 99, 103, 112, 121, 122, 126, 134, 136, 140, 147, 158, 164, 164, 170, 181, 186, 188, 199, 207, 207, 264, 269, 295, 304, 318, 318, 331, 370, 372, 384, 393, 415, 426, 439, 478, 530, 548, 558, 570, 628, 636, 696, 697, 734, 766, 808, 817, 832, 844, 871, 883, 1162, 1163, 3394, 3406]}, "(0, 0, ζ)": {"ζ = 0": [0, 0, 0, 76, 78, 88, 89, 91, 93, 104, 109, 109, 120, 130, 132, 144, 146, 154, 162, 163, 171, 172, 177, 186, 187, 196, 205, 217, 266, 274, 298, 307, 314, 329, 332, 366, 368, 388, 388, 414, 426, 432, 477, 524, 546, 557, 564, 627, 634, 693, 696, 759, 760, 804, 818, 839, 844, 869, 869, 1162, 1163, 3389, 3391], "ζ = 1/4*": [14, 24, 37, 67, 71, 79, 86, 94, 96, 106, 112, 117, 124, 130, 134, 142, 145, 152, 154, 164, 167, 173, 178, 186, 188, 189, 212, 217, 267, 273, 296, 307, 317, 327, 334, 366, 369, 386, 389, 414, 424, 434, 478, 526, 543, 559, 564, 627, 633, 693, 698, 757, 761, 804, 818, 840, 844, 868, 869, 1162, 1163, 3388, 3391], "ζ = 1/2": [25, 41, 53, 59, 61, 76, 83, 94, 98, 105, 118, 122, 127, 134, 136, 141, 143, 148, 148, 159, 164, 174, 179, 184, 185, 192, 216, 217, 269, 271, 296, 308, 321, 324, 335, 367, 369, 385, 389, 414, 422, 435, 478, 528, 540, 561, 562, 627, 633, 693, 700, 756, 762, 805, 817, 840, 844, 868, 870, 1162, 1163, 3387, 3391]}}, "density_of_states": {"bin_width_cm-1": 200, "percent_of_modes": [40, 22, 13, 10, 10, 3, 0, 0, 0, 0, 0, 0, 0, 0, 0, 0, 3, 0]}, "mean_frequency_cm-1": 470, "mean_frequency_by_element_cm-1": {"Sr": 129, "Cu": 213, "H": 1662, "Se": 250, "O": 423}, "debye_temperature_of_the_mean_frequency_K": 902, "widest_gap_cm-1": 2215, "branch_groups": [{"branches": 35, "range_cm-1": [0, 348], "kinetic_energy_percent": {"O": 49, "Se": 26, "Sr": 17}}, {"branches": 4, "range_cm-1": [355, 395], "kinetic_energy_percent": {"O": 88}}, {"branches": 4, "range_cm-1": [413, 483], "kinetic_energy_percent": {"O": 84, "Se": 12}}, {"branches": 4, "range_cm-1": [496, 586], "kinetic_energy_percent": {"O": 79, "Se": 16}}, {"branches": 2, "range_cm-1": [627, 672], "kinetic_energy_percent": {"O": 63, "H": 24, "Se": 13}}, {"branches": 4, "range_cm-1": [693, 770], "kinetic_energy_percent": {"O": 56, "H": 35}}, {"branches": 6, "range_cm-1": [801, 893], "kinetic_energy_percent": {"O": 85, "Se": 15}}, {"branches": 2, "range_cm-1": [1161, 1171], "kinetic_energy_percent": {"H": 92}}, {"branches": 2, "range_cm-1": [3386, 3421], "kinetic_energy_percent": {"H": 94}}], "zero_point_energy_meV_per_atom": 87.4, "vibrational_free_energy_meV_per_atom": {"50 K": 87, "100 K": 85, "200 K": 73, "298 K": 54, "600 K": -38, "1000 K": -213}, "vibrational_entropy_J_per_K_mol_atoms": {"50 K": 2.2, "100 K": 6.9, "200 K": 15.2, "298 K": 21.8, "600 K": 35.9, "1000 K": 47.5}, "isochoric_heat_capacity_J_per_K_mol_atoms": {"50 K": 4.3, "100 K": 9.3, "200 K": 14.8, "298 K": 18.0, "600 K": 22.0, "1000 K": 23.4}, "isochoric_specific_heat_at_298_K_J_per_g_K": 0.505, "mean_on_site_force_constant_N_per_m": {"Sr": 101, "Cu": 229, "H": 248, "Se": 555, "O": 257}, "rms_displacement_along_one_axis_at_298_K_Å": {"Sr": 0.103, "Cu": 0.096, "H": 0.173, "Se": 0.1, "O": 0.124}, "rms_displacement_along_one_axis_at_0_K_Å": {"Sr": 0.043, "Cu": 0.043, "H": 0.135, "Se": 0.041, "O": 0.066}, "rms_displacement_by_axis_at_298_K_Å": {"Sr": {"a": 0.106, "b": 0.105, "c": 0.097}, "Cu": {"a": 0.073, "b": 0.117, "c": 0.093}, "H": {"a": 0.16, "b": 0.164, "c": 0.199}, "Se": {"a": 0.098, "b": 0.101, "c": 0.104}, "O": {"a": 0.118, "b": 0.122, "c": 0.133}}}, "ground_state": {"method": "r²SCAN", "program": "dft", "energy_above_hull_meV_per_atom": 0, "magnetic_order": "antiferromagnetic"}, "notes_on_the_results": {"notes": ["The zone's boundary is listed only where a wave doubles the cell. The softest mode there has 41% of its kinetic energy on Se, 31% on Sr and 27% on O, and moves the atoms mostly along b.", "The forces are those of its calculated antiferromagnetic order at 0 K.", "The remaining notes are on the crystal's structure and ground state.", "Learned potentials relaxed some other structures of this formula and put them higher, and DFT didn't calculate them, so one may still be lower.", "Without a U, the gap in r²SCAN of a compound with moments on an open d shell can be several times too narrow."]}, "run_times": {"this_property": ["r²SCAN single point, 308 runs (spin-polarised): from 21 s (42 atoms, 48 k-points) to 2.4 min (84 atoms, 24 k-points) on 16 vCPUs, summing to 5.7 h.", "PBEsol+U single point, 3 runs (42 atoms, spin-polarised): from 12 s (18 k-points) to 55 s (80 k-points) on 16 vCPUs (AMD EPYC), summing to 83 s.", "PBEsol+U search for the lowest filling of the orbitals (42 atoms, 6 k-points, spin-polarised, light settings): 45 s on 4 vCPUs (AMD EPYC).", "PBEsol+U relaxation (42 atoms, 18 k-points, spin-polarised, 10 steps): 50 s on 16 vCPUs (AMD EPYC).", "PBEsol+U single point with band energies, 3 runs (42 atoms, 80 k-points, spin-polarised): from 48 s (bands at 30 k-points) to 1.8 min (bands at 104 k-points) on 16 vCPUs (AMD EPYC), summing to 3.8 min.", "PBEsol+U DFPT permittivity and Born charges with their ground state (42 atoms, 30 k-points, further k-points of its own for the field's response, spin-polarised): 1.7 min on 16 vCPUs (AMD EPYC).", "phonopy, phonon spectrum and thermal properties from given force constants (21 atoms): 12 s on 4 vCPUs (AMD EPYC).", "phonopy, phonon density of states from given force constants (21 atoms): 6 s on 4 vCPUs (AMD EPYC).", "phonopy, phonon dispersion from given force constants (21 atoms): 2 s on 4 vCPUs (AMD EPYC).", "Together these used 94 vCPU-hours."]}}